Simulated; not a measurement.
{"formula": "FrYbCl3", "space_group": "Pm-3m", "property": "relaxed structure and formation energy", "method": {"name": "r²SCAN+rVV10", "program": "our DFT code", "known_error": "On compounds with a large volume per atom in our tests, it missed measured formation enthalpies by 0.06 eV per atom and volumes by 1.7% on average."}, "notes": ["The values with spin–orbit coupling rest on a further run, with no atom moved. All the others leave it out. In our tests on six compounds, our DFT code and VASP differed by 0.01 eV per atom on average in the coupling's effect on the formation energy.", "The hull is built from a list of measured and predicted phases of these elements, in the same method. Most of those were relaxed by a learned potential and then loosely by DFT, which in a few left the potential's cell as it was.", "The formation energy is relative to bcc Fr (a calculated form, as the solid has never been made), fcc Yb and Cl₂ molecules.", "Nearly all the compounds of Fr from which the hull is built are copies of like elements' compounds, so a missing competing phase is likelier than usual.", "r²SCAN binds trivalent Yb too weakly, by about 0.6 eV for each Yb atom beyond its usual error, and divalent YbCl₂ by 0.4, in our tests against measurement.", "Francium has no stable isotope, so this crystal is radioactive.", "Its two gaps alone don't show whether spin–orbit coupling has inverted the bands.", "With spin–orbit coupling a gap in r²SCAN+rVV10 is usually too narrow, unless the bands are inverted, so it needn't be nearer the real one than the gap without."], "values": {"formation_energy_eV_per_atom": -2.598, "energy_above_hull_meV_per_atom": 0, "band_gap_eV": 0.81, "gap_is_direct": true, "least_direct_gap_eV": 0.81, "density_g_per_cm3": 5.35, "volume_Å3_per_atom": 31.19, "magnetic_order": "none", "formation_energy_with_spin_orbit_eV_per_atom": -2.573, "band_gap_with_spin_orbit_eV": 0.28, "least_direct_gap_with_spin_orbit_eV": 0.28, "dimensions_of_bonding": 3, "is_polar": false, "nearest_neighbours_Å": {"Yb–Cl": 2.69, "Fr–Cl": 3.81}, "neighbours": {"Fr": "12 Cl at 3.81 Å [FrCl₁₂ cuboctahedron]", "Yb": "6 Cl at 2.69 Å [YbCl₆ octahedron]", "Cl": "2 Yb at 2.69 Å (180° apart) and 4 Fr at 3.81 Å"}, "lowest_mixture_of_other_formulas": [{"formula": "Fr3Yb2Cl7", "space_group": "I4/mmm", "share_of_atoms": 0.8, "formation_energy_eV_per_atom": -2.54, "structure_is_by_analogy": true}, {"formula": "YbCl2", "space_group": "Pbca", "share_of_atoms": 0.2, "formation_energy_eV_per_atom": -2.695, "structure_is_from": "the Materials Project"}], "energy_above_that_mixture_meV_per_atom": -27}, "structure": {"cell": {"a": 5.383}, "sites": [["Fr", "1a", 0, 0, 0], ["Yb", "1b", 0.5, 0.5, 0.5], ["Cl", "3c", 0, 0.5, 0.5]], "relaxed_in": "r²SCAN+rVV10", "before_relaxation": {"source": "a guess, made by putting other elements into another crystal's structure, with its cell estimated from like compounds, by learned potentials and a fit to DFT's volumes", "space_group": "I4/mcm", "cell": {"a": 7.687, "c": 10.957}, "sites": [["Fr", "4b", 0, 0.5, 0.25], ["Yb", "4c", 0, 0, 0], ["Cl", "4a", 0, 0, 0.25], ["Cl", "8h", 0.2347, 0.7347, 0]]}}, "notes_on_the_results": {"notes": ["DFT reaches this structure both by itself and after a learned potential has taken the relaxation's first steps. No distortion of lower symmetry was looked for, except any that an order of spins or orbitals brings, so the crystal may be unstable against one.", "The crystal's relaxation began in space group I4/mcm with 10 atoms in the primitive cell, and ended within 0.03 Å of the higher symmetry of space group Pm-3m.", "Through its 6 Cl, Yb shares corners with 6 Yb (Yb–Cl–Yb 180°). That count leaves out Fr.", "No other structure of this formula was found to lie lower.", "The relaxed crystal is itself among the listed phases, one built by analogy with a form of CsYbCl₃.", "No moments survive from a start with parallel spins.", "The band gap is direct, at Γ. r²SCAN puts ytterbium's filled 4f states too high, so the real gap may be much wider than r²SCAN's."]}, "run_times": {"relaxation_and_ground_state": ["The learned potential PET-MAD, first guess at the structure, which DFT may not use (10 atoms): 12 s on 4 vCPUs (AMD EPYC).", "Our DFT code, r²SCAN+rVV10 single point, 8 runs: from 17 s (5 atoms, 5×5×5 k-mesh) to 74 s (10 atoms, 3×3×3 k-mesh, spin-polarised) on 4 vCPUs (Intel Xeon), summing to 5.5 min.", "Our DFT code, r²SCAN+rVV10 relaxation (10 atoms, 75 k-points, 9 steps): 52 s on 16 vCPUs (AMD EPYC).", "Our DFT code, r²SCAN+rVV10 relaxation, 2 runs: 27 s (5 atoms, 128 k-points, 2 steps) and 2.6 min (10 atoms, 3×3×3 k-mesh, 6 steps) on 4 vCPUs (Intel Xeon).", "Our DFT code, r²SCAN+rVV10 single point with band energies, 2 runs (5 atoms, 128 k-points): 19 s (bands at 2 k-points) and 21 s (bands at 48 k-points) on 4 vCPUs (Intel Xeon).", "Our DFT code, r²SCAN+rVV10+SOC single point with band energies (5 atoms, 5×5×5 k-mesh, bands at 6 k-points): 96 s on 4 vCPUs (Intel Xeon).", "Our DFT code, r²SCAN+rVV10+SOC single point with band energies (5 atoms, 5×5×5 k-mesh, with a search for the band edges over many further k-points): 27 s on 16 vCPUs (AMD EPYC).", "Together these used 65 vCPU-minutes."]}}